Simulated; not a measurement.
{"formula": "Zr4Nb2C3P3", "space_group": "C2/c", "property": "Bader charges", "method": {"name": "r²SCAN, with Bader's analysis of the density", "program": "our DFT code", "known_error": "In our tests on over 100 crystals, our DFT code's and VASP's mean charges of an element differed by 0.01 e in the median, and by about 0.3 e at most, in perchlorates, where our DFT code's match a calculation with all the electrons."}, "notes": ["A Bader charge is not an oxidation state: in a salt it's usually smaller, and in an alloy it also counts how the atoms share the space.", "Our own script averages the atoms' charges, and gives any maximum of the density on a bond between two like atoms of a non-metal or metalloid to those atoms.", "Electrons between the atoms, as in an electride, count as an atom's unless the density has a maximum there."], "structure": {"cell": {"a": 10.185, "b": 5.886, "c": 12.477, "beta": 105.79}, "sites": [["Zr", "8f", 0.1187, 0.0814, 0.1054], ["Zr", "8f", 0.2139, 0.0841, 0.3946], ["Nb", "8f", 0.0515, 0.416, 0.9019], ["C", "4c", 0.25, 0.25, 0], ["C", "8f", 0.0819, 0.2546, 0.5], ["P", "4e", 0, 0.9023, 0.25], ["P", "8f", 0.1594, 0.4238, 0.2497]], "relaxed_in": "r²SCAN", "starting_structure": "a calculated one from the Open Quantum Materials Database"}, "values": {"mean_charges_e": {"Zr": 1.83, "Nb": 1.57, "C": -2.02, "P": -1.46}, "mean_basin_volumes_Å3": {"Zr": 12.3, "Nb": 12.8, "C": 14.1, "P": 20.9}}, "ground_state": {"method": "r²SCAN", "program": "our DFT code", "energy_above_hull_meV_per_atom": 34, "magnetic_order": "none"}, "run_times": {"this_property": ["Our DFT code, r²SCAN single point with Bader charges (24 atoms, 288 k-points): 51 s on 16 vCPUs (Intel Xeon)."]}}